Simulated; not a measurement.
{"formula": "K2SrUSe4", "space_group": "P2/m", "property": "effective masses", "method": {"name": "r²SCAN+rVV10 without spin–orbit coupling or phonons, as the bare bands' conductivity masses, averaged over each edge's carriers at 300 K", "program": "The DFT code and BoltzTraP2 26.3.1", "known_error": "We have no test on magnets or on f bands, whose masses depend strongly on the functional."}, "notes": ["A carrier's mass is the harmonic mean over directions.", "The distance to the next band is the least at one k-point, among the states within 0.1 eV of the edge.", "A density-of-states mass is that of one band with both spins which would hold as many carriers.", "The moments are held in their order, which a real crystal may have lost at 300 K. Another order, even of nearly the same energy, can halve or double a heavy mass.", "Values are capped at 50 mₑ. A heavier mass is only rough, and the interpolation's noise can make it far too light.", "In reality an actinide's 5f bands are much changed by spin–orbit coupling and by correlation, which are left out, so the figures for any edge that is made of them are only a rough guide.", "Coordinates of k are in the reciprocal axes of the conventional cell.", "The remaining notes are on the crystal's structure and ground state.", "A partly filled 5f shell has several states in r²SCAN, and a calculation can end in one that is up to 0.1 eV per atom above the lowest, with another gap and another ranking of the magnetic orders.", "The ground state's moments on uranium are the spins alone, without the orbital moments that spin–orbit coupling brings. The real moments on uranium, and their order, may be quite different, or they may vanish.", "r²SCAN puts the filled 5f levels of uranium too high and the empty ones too low, so the real gap may be much wider than r²SCAN's.", "r²SCAN+rVV10 can choose the wrong magnetic order, or give one to a crystal that really has none."], "caution": "Some of these results are doubtful; see the notes after them.", "values": {"electron_mass_mₑ": 3.0, "electron_masses_by_direction_mₑ": {"along a": 2.0, "along b": 2.0, "normal to the ab plane": "over 50"}, "electron_density_of_states_mass_mₑ": 2.8, "effective_density_of_conduction_states_at_300_K_per_cm3": 1.2e+20, "conduction_bottom_at": "zone-boundary point k = (0, 0.5, 0.5)", "distance_to_the_next_conduction_band_of_its_spin_eV": 0.19, "distance_to_the_conduction_bottom_of_the_other_spin_eV": 0.96, "hole_mass_mₑ": 2.1, "hole_masses_by_direction_mₑ": {"along b": 0.78, "at 5° from a": 10, "at 5° from the normal to the ab plane": 48}, "hole_density_of_states_mass_mₑ": 2.3, "effective_density_of_valence_states_at_300_K_per_cm3": 8.9e+19, "valence_top_at": "Γ", "distance_to_the_next_valence_band_of_its_spin_eV": 0.32, "distance_to_the_valence_top_of_the_other_spin_eV": 1.08}, "structure": {"cell": {"a": 7.543, "b": 4.353, "c": 7.911, "beta": 108.2}, "sites": [["K", "1a", 0, 0, 0], ["K", "1e", 0.5, 0.5, 0], ["Sr", "1f", 0, 0.5, 0.5], ["U", "1g", 0.5, 0, 0.5], ["Se", "2m", 0.2641, 0, 0.7129], ["Se", "2n", 0.2804, 0.5, 0.2899]], "relaxed_in": "r²SCAN+rVV10", "starting_structure": "a calculated one from the Alexandria database"}, "ground_state": {"method": "r²SCAN+rVV10", "program": "dft", "energy_above_hull_meV_per_atom": 7, "magnetic_order": "ferromagnetic", "kind_of_order_is_decided_in_this_method": false}, "notes_on_the_results": {"notes": ["Electrons, whose edge lies at the zone-boundary point k = (0, 0.5, 0.5): 1.99 mₑ along a, 2.01 along b and 160 normal to the ab plane, with a harmonic mean of 2.98. Their density-of-states mass, that of one band with both spins which would hold as many carriers as all their valleys do, is 2.79 mₑ. At the edge's own wavevector, the next band of its spin lies 0.31 eV higher. Among the states within 0.1 eV of the edge, that vertical distance falls to about 0.19 eV. The other spin's edge lies about 0.96 eV higher.", "The gap of these bands, 0.54 eV, is well under HSE06's, 2.30, so their edges may be other states than the real ones, or have other shapes.", "The remaining notes are on the crystal's structure and ground state.", "The magnetic order is undecided, since the lowest states are too close to rank with confidence."]}, "run_times": {"this_property": ["r²SCAN+rVV10 single point with band energies, 5 runs (8 atoms, 160 k-points, spin-polarised): from 32 s to 69 s (both of those: bands at 320 k-points) on 16 vCPUs (Intel Xeon), summing to 3.8 min.", "BoltzTraP2, band interpolation and Boltzmann transport (8 atoms, 5 bands, 581 irreducible k-points): 7 s on 4 vCPUs (AMD EPYC).", "Together these used 61 vCPU-minutes."]}}